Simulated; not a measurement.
{"formula": "BaGa2ZrCl8", "space_group": "P2/m", "property": "refractive index and optical absorption", "method": {"name": "r²SCAN+rVV10 by independent particles, moved to HSE06's gap, without excitons, local fields, phonons or spin–orbit coupling", "program": "dft", "known_error": "In our tests on 54 crystals with direct gaps over 1.2 eV, it missed the refractive index measured below the gap by 3% on average, while Abbe numbers were about a quarter too high, and absorption near the edge was often only half the measured."}, "notes": ["Local fields would lower the index and the absorption most for light polarised perpendicular to its layers. In our tests on four layered semiconductors, that index less the one within the layers was 0.2 to 0.6 too high, so a large birefringence may be half the real one, and a small one many times too small or of the wrong sign.", "The onsets share the error of HSE06's gap. In our tests on 31 oxides and halides of Zn, Cd, Ga, In, Ge, Sn or Sb, HSE06's gap was nearly always narrower than the measured one, by 0.55 eV on average.", "The remaining notes are on the crystal's structure and ground state.", "The gap of a halide in r²SCAN+rVV10 is typically 25 to 35% too narrow, by our tests."], "caution": "The crystal's structure or ground state is in some doubt; see the notes after the results.", "values": {"refractive_index_at_long_wavelengths": 1.97, "electronic_permittivity": 3.88, "refractive_index_at_589_nm": 2.07, "refractive_index_at_589_nm_by_polarisation": {"at 27° from c": 1.93, "along b": 2.06, "at 47° from a": 2.2}, "birefringence_at_long_wavelengths": 0.178, "birefringence_at_589_nm": 0.269, "abbe_number": 11, "onset_of_direct_absorption_at_1_per_μm_eV": 3.18, "onset_above_band_gap_eV": 0.28, "onset_of_direct_absorption_at_10_per_μm_eV": 3.24, "direct_absorption_at_589_nm_per_μm": 0, "efficiency_of_an_ideal_solar_cell_0.5_μm_thick_by_direct_absorption_percent": 2.9}, "structure": {"cell": {"a": 7.25, "b": 8.789, "c": 5.829, "beta": 110.02}, "sites": [["Ba", "1a", 0, 0, 0], ["Ga", "2l", 0.5, 0.2439, 0.5], ["Zr", "1b", 0, 0.5, 0], ["Cl", "2m", 0.263, 0, 0.538], ["Cl", "2n", 0.1998, 0.5, 0.4303], ["Cl", "4o", 0.2241, 0.2951, 0.9508]], "relaxed_in": "r²SCAN+rVV10", "starting_structure": "a calculated one from the Alexandria database"}, "ground_state": {"method": "r²SCAN+rVV10", "program": "dft", "energy_above_hull_meV_per_atom": 119, "magnetic_order": "none"}, "notes_on_the_results": {"notes": ["Every transition is moved up by 0.63 eV, which makes the least direct gap 3.00 eV, as in HSE06. The band gap in HSE06 is 2.90 eV, and without phonons nothing is absorbed between the two.", "The transition across r²SCAN+rVV10's least direct gap, at Γ, is weak: its Kane energy 2|p|²/m is 0.05 eV, as a mean over polarisations. The first transition at that point whose mean Kane energy is 1 eV or more lies 0.24 eV higher.", "Some polarisation reaches 1 per μm at 3.17 eV, and at 3.25 eV all of them do, a spread of 0.08 eV. The first polarisation lies at 43° from c and the last at 26° from c, 69° apart.", "Up to 10 eV, the mean ε₂, smoothed by 0.1 eV, has peaks of 3.3 at 3.5 eV, 5.5 at 6.9 eV and 4.1 at 7.7 eV.", "Sunlight (AM1.5G) offers 2.5 mA/cm² above the band gap of 2.90 eV, of which a film 500 nm thick on a mirror, with no reflection at its front, absorbs 1.2 by direct transitions. With only the radiative loss of a perfect absorber with that gap, a film's efficiency would be 2.9%.", "The remaining notes are on the crystal's structure and ground state.", "The crystal's relaxation moved far from the starting structure."]}, "run_times": {"this_property": ["HSE06 single point with band energies (12 atoms, 36 k-points, bands at 7 k-points): 9 s on 16 vCPUs (AMD EPYC).", "r²SCAN+rVV10 single point with independent-particle optics (12 atoms, 48 k-points, 124 bands, k·p interpolation between the k-points): 54 s on 4 vCPUs (AMD EPYC).", "r²SCAN+rVV10 single point with independent-particle optics (12 atoms, 48 k-points, 1 k-point for the optics, 33 empty bands): 25 s on 4 vCPUs (AMD EPYC).", "Together these used 7.7 vCPU-minutes."]}}